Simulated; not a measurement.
{"material": "amorphous SiO₂/largely crystalline HfO₂ with an oxide layer of 50% Al and 50% Be, at 3.6×10¹⁴ cations/cm²", "family": "thinner and thicker dipole layers between amorphous silica and largely crystalline hafnia", "design": {"dopant": "Be", "codopant": "Al", "share": 50, "cations": 4}, "added_cations_1e14_per_cm2": {"Al": 1.81, "Be": 1.81}, "method": "Learned potentials made this structure. NEP89 quenched the two films, and PET-MAD relaxed them, and then, with every mass set to 25 u, melted the middle of the stack at 5000 K, held it at 3200 K for 4.5 ps, cooled it to 1400 K in 9 ps and then to 100 K, and relaxed it. r²SCAN at 500 eV (PAW, Γ point, dipole correction) then relaxed it for up to 12 steps, towards 0.12 eV/Å. Atoms tagged 0 stayed where the potentials put them, and those tagged 2 moved as one body. The undoped stacks' and crystalline oxides' values were calculated beforehand in the DFT code, with the same PAW files. A threshold shift is the vacuum step of a blank, which is the same stack with a layer of HfO₂, less this stack's. The blank's layer has as many cations as this one. What HSE06 adds to the blank is taken from a blank with eight. No cell was tested for whether bonds still join the silica to the hafnia.", "check_against_measurements": "At this dose the method failed its check. With La, Al and Y, mean shifts from the blank were 0.165 V off, where predicting no shift gives 0.166, though the three came out in the measured order. From the stack with no layer, which wasn't the check's zero, they were 0.05 V off. The measured values were interpolated or scaled from other doses, and the other elements and quantities are unchecked at this one. Measured with Al alone, in other stacks: +40 mV for each 10¹⁴/cm² (Suarez-Segovia et al., IEEE Electron Device Letters), and +0.12 V for 0.56 nm of its oxide (Zheng et al., IEEE Transactions on Electron Devices, 2022). No measured shift was compared for Be.", "limits": "There is no silicon channel, gate metal or fixed charge, and the layer was put at the interface by hand. The potentials have no explicit long-range electrostatics. PET-MAD's energies favour large dipoles more than r²SCAN's do, so it probably exaggerates differences between layers. The slab's free faces can set its gap. The melt's height is fixed by an assumed volume for each oxide, which the added thickness mostly repeats.", "note": "This is one small glass. Its step scatters from glass to glass by 0.6 to 1.2 V, depending on the layer, so only the mean of many is a prediction. A state's shares are as the DFT code divides it among the atoms, and another division would give other shares.", "zero_of_the_shifts": "The blank only adds HfO₂ to HfO₂, which should shift nothing, yet its vacuum step lies 0.21 ± 0.05 V from that of the stack with no layer, for an unknown cause. So the zero of these shifts is unsure by about that much, and those from the blank were mostly more negative than the measured ones.", "threshold_shift_of_all_cells_V": {"mean": 0.135, "standard_error": 0.071, "cells": 126, "mean_from_the_stack_with_no_layer": 0.341}, "r2SCAN": {"vacuum_step_hafnia_less_silica_eV": -1.258, "slab_gap_eV": 4.462, "highest_filled_state_shares": {"Si": 0.0, "O": 0.95, "Hf": 0.05, "Be": 0.0, "Al": 0.0}, "lowest_empty_state_shares": {"Si": 0.0, "O": 0.41, "Hf": 0.59, "Be": 0.0, "Al": 0.0}, "threshold_shift_V": -0.455, "largest_force_left_eV_per_angstrom": 0.096, "dopants": {"Al": {"effective_coordination_number": 4.37, "oxygen_bond_angstrom": 1.816, "share_of_its_oxygens_on_Si": 0.11, "share_of_its_oxygens_on_Hf": 0.89}, "Be": {"effective_coordination_number": 3.31, "oxygen_bond_angstrom": 1.608, "share_of_its_oxygens_on_Si": 0.57, "share_of_its_oxygens_on_Hf": 0.71}}, "Si_O_Si_bridges": 42, "oxygens_on_one_Si": 13, "O_O_bonds": 0}, "structure_from_the_learned_potentials": {"cell_angstrom": [10.5, 10.5, 28.0], "elements": "Si O Si O O O O Si Si Si O Si Si O O O O O Si O O O Si Si O O Si O O Si Si O Si O O O O O Si O O Si O O O O O Si Si O O O O Si Si O O O O O O Si Si O O O O Si O Si O O O Hf Hf O Hf Hf O Hf Hf O O O O O O O O O Hf Hf Hf O O O O O O O Hf Hf Hf Hf O O O O Hf O O O Hf O O Hf O O O O O Hf O O O O O Hf O O O O Hf O Hf Hf Hf Hf O O O O O Hf O Be O Be Al Al O O O", "tags": "111110010000110110011101010101100001001110000101001011000001110010111011222111211211211111222111121211121212111112122212112122121112111112111221111111111", "positions_angstrom": [[6.423, 6.893, 9.834], [0.056, 9.823, 12.208], [1.501, 4.193, 10.736], [3.712, 1.61, 12.455], [7.315, 0.474, 10.088], [4.228, 0.771, 6.208], [3.615, 0.023, 8.562], [0.246, 6.741, 10.364], [8.544, 1.323, 6.324], [1.654, 8.799, 6.828], [7.317, 7.693, 6.305], [6.32, 3.353, 6.36], [6.992, 4.612, 11.579], [3.423, 6.992, 13.141], [10.498, 6.438, 8.749], [8.153, 4.135, 12.598], [7.148, 6.117, 11.047], [3.289, 8.769, 6.659], [4.272, 9.977, 7.177], [6.618, 8.458, 10.055], [1.657, 1.601, 14.089], [0.282, 5.214, 11.02], [1.027, 1.058, 6.039], [5.886, 3.024, 9.405], [3.034, 5.487, 8.225], [5.065, 1.934, 10.256], [7.544, 6.204, 6.947], [9.504, 7.616, 10.971], [8.376, 9.32, 8.188], [5.111, 1.293, 11.752], [2.733, 7.493, 14.771], [3.107, 3.1, 7.334], [0.102, 6.146, 7.169], [7.594, 2.522, 5.775], [7.888, 10.376, 5.908], [9.818, 1.714, 11.323], [9.104, 5.886, 6.64], [1.35, 9.315, 8.37], [2.449, 2.458, 12.961], [9.868, 10.22, 9.814], [1.584, 7.423, 10.955], [2.081, 4.222, 7.869], [1.308, 1.248, 7.645], [0.946, 4.78, 6.862], [2.177, 1.953, 5.261], [1.512, 2.944, 11.743], [8.712, 1.345, 7.968], [6.74, 9.721, 10.999], [7.343, 9.203, 6.908], [6.665, 4.953, 6.367], [6.408, 1.747, 12.623], [1.139, 9.95, 5.781], [5.318, 10.177, 11.588], [3.908, 5.459, 9.591], [8.544, 0.18, 9.092], [5.803, 9.532, 7.3], [6.145, 2.661, 7.838], [0.892, 7.412, 6.52], [7.179, 6.339, 8.526], [7.166, 3.467, 10.364], [1.401, 3.643, 9.221], [0.198, 0.408, 10.99], [2.012, 0.276, 8.756], [4.918, 3.121, 5.523], [2.957, 4.984, 10.841], [10.025, 1.533, 5.679], [1.669, 0.626, 10.314], [9.336, 8.682, 12.183], [5.028, 4.358, 9.329], [3.613, 2.255, 6.034], [4.788, 6.781, 9.844], [7.926, 9.521, 12.078], [2.07, 9.681, 20.89], [9.076, 8.01, 22.021], [0.336, 5.573, 20.412], [3.532, 8.855, 15.126], [9.087, 2.708, 19.849], [8.345, 2.203, 12.5], [9.085, 4.584, 20.918], [4.217, 4.905, 16.907], [5.579, 7.76, 18.152], [7.326, 6.765, 22.148], [5.657, 3.65, 17.601], [7.238, 1.03, 19.554], [5.574, 1.618, 21.595], [0.306, 6.379, 18.512], [9.004, 9.78, 17.267], [7.637, 6.216, 18.473], [2.986, 3.406, 16.595], [5.236, 4.207, 15.094], [3.817, 0.282, 21.427], [7.318, 0.282, 21.439], [5.573, 8.018, 22.014], [3.719, 8.752, 18.1], [3.756, 3.791, 19.284], [9.363, 1.848, 14.156], [0.433, 2.074, 16.16], [3.828, 9.204, 22.73], [9.218, 7.984, 13.613], [9.076, 1.614, 21.611], [9.121, 7.922, 18.341], [10.331, 8.236, 15.19], [4.02, 10.108, 16.567], [3.836, 5.577, 20.411], [3.744, 6.248, 18.389], [2.075, 1.618, 21.593], [8.93, 7.196, 16.415], [2.065, 7.111, 20.214], [7.199, 0.122, 17.724], [3.733, 1.349, 19.697], [9.046, 1.824, 17.88], [4.006, 1.295, 15.338], [2.122, 2.705, 19.918], [5.586, 4.59, 20.908], [0.343, 3.636, 19.377], [0.315, 0.28, 21.438], [5.567, 7.11, 20.208], [3.826, 6.763, 22.151], [2.85, 3.844, 13.658], [0.322, 9.2, 22.739], [3.455, 6.111, 15.379], [0.219, 0.406, 17.569], [7.316, 9.203, 22.739], [0.156, 10.156, 15.335], [2.085, 4.588, 20.909], [0.326, 6.759, 22.157], [7.352, 3.583, 19.512], [7.341, 5.574, 20.41], [5.902, 6.404, 16.682], [8.25, 4.43, 16.09], [5.528, 4.573, 12.242], [5.575, 9.683, 20.878], [5.515, 2.407, 16.021], [0.531, 8.988, 18.36], [4.24, 5.157, 13.607], [8.948, 2.656, 16.037], [5.482, 2.654, 19.617], [2.072, 8.013, 22.019], [5.338, 1.123, 17.655], [5.903, 9.297, 16.763], [0.467, 1.093, 19.526], [9.079, 7.107, 20.213], [9.07, 9.677, 20.893], [1.95, 7.596, 18.197], [1.341, 7.704, 13.811], [0.242, 1.092, 14.649], [7.294, 1.492, 15.922], [2.084, 7.416, 12.388], [2.308, 1.963, 15.87], [7.633, 5.91, 16.724], [1.578, 7.54, 16.174], [7.262, 8.788, 18.765], [2.221, 0.565, 17.068]]}, "structure_after_r2SCAN": {"cell_angstrom": [10.5, 10.5, 28.0], "elements": "Si O Si O O O O Si Si Si O Si Si O O O O O Si O O O Si Si O O Si O O Si Si O Si O O O O O Si O O Si O O O O O Si Si O O O O Si Si O O O O O O Si Si O O O O Si O Si O O O Hf Hf O Hf Hf O Hf Hf O O O O O O O O O Hf Hf Hf O O O O O O O Hf Hf Hf Hf O O O O Hf O O O Hf O O Hf O O O O O Hf O O O O O Hf O O O O Hf O Hf Hf Hf Hf O O O O O Hf O Be O Be Al Al O O O", "tags": "111110010000110110011101010101100001001110000101001011000001110010111011222111211211211111222111121211121212111112122212112122121112111112111221111111111", "positions_angstrom": [[6.434, 6.911, 9.835], [0.105, 9.843, 12.193], [1.548, 4.199, 10.748], [3.824, 1.679, 12.52], [7.335, 0.468, 10.102], [4.228, 0.771, 6.208], [3.615, 0.023, 8.562], [0.287, 6.742, 10.375], [8.544, 1.323, 6.324], [1.654, 8.799, 6.828], [7.317, 7.693, 6.305], [6.32, 3.353, 6.36], [7.048, 4.624, 11.56], [3.544, 7.058, 13.162], [10.498, 6.438, 8.749], [8.245, 4.183, 12.562], [7.165, 6.141, 11.047], [3.289, 8.769, 6.659], [4.272, 9.977, 7.177], [6.613, 8.476, 10.078], [1.817, 1.707, 14.182], [0.321, 5.213, 11.02], [1.027, 1.058, 6.039], [5.908, 3.043, 9.406], [3.034, 5.487, 8.225], [5.126, 1.957, 10.3], [7.544, 6.204, 6.947], [9.551, 7.618, 10.996], [8.376, 9.32, 8.188], [5.214, 1.345, 11.807], [2.887, 7.602, 14.803], [3.107, 3.1, 7.334], [0.102, 6.146, 7.169], [7.594, 2.522, 5.775], [7.888, 10.376, 5.908], [9.866, 1.747, 11.369], [9.104, 5.886, 6.64], [1.35, 9.315, 8.37], [2.569, 2.544, 13.013], [9.88, 10.264, 9.814], [1.622, 7.424, 10.987], [2.081, 4.222, 7.869], [1.308, 1.248, 7.645], [0.946, 4.78, 6.862], [2.177, 1.953, 5.261], [1.597, 2.981, 11.8], [8.712, 1.345, 7.968], [6.784, 9.726, 11.034], [7.343, 9.203, 6.908], [6.665, 4.953, 6.367], [6.529, 1.808, 12.658], [1.139, 9.95, 5.781], [5.4, 10.225, 11.677], [3.924, 5.466, 9.58], [8.544, 0.18, 9.092], [5.803, 9.532, 7.3], [6.145, 2.661, 7.838], [0.892, 7.412, 6.52], [7.179, 6.339, 8.526], [7.2, 3.518, 10.321], [1.431, 3.636, 9.236], [0.221, 0.438, 10.988], [2.012, 0.276, 8.756], [4.918, 3.121, 5.523], [2.99, 5.001, 10.836], [10.025, 1.533, 5.679], [1.685, 0.653, 10.307], [9.403, 8.69, 12.206], [5.032, 4.361, 9.309], [3.613, 2.255, 6.034], [4.802, 6.788, 9.829], [7.976, 9.495, 12.099], [2.268, 9.822, 20.97], [9.274, 8.151, 22.1], [0.535, 5.714, 20.492], [3.709, 8.958, 15.164], [9.281, 2.851, 19.938], [8.467, 2.258, 12.61], [9.284, 4.725, 20.997], [4.391, 5.043, 16.968], [5.768, 7.9, 18.223], [7.525, 6.906, 22.228], [5.837, 3.81, 17.682], [7.448, 1.167, 19.635], [5.772, 1.759, 21.674], [0.504, 6.507, 18.587], [9.202, 9.933, 17.391], [7.836, 6.352, 18.544], [3.165, 3.528, 16.684], [5.386, 4.327, 15.164], [4.015, 0.424, 21.507], [7.516, 0.423, 21.519], [5.772, 8.159, 22.094], [3.898, 8.889, 18.154], [3.956, 3.923, 19.384], [9.533, 1.997, 14.25], [0.625, 2.204, 16.243], [4.027, 9.346, 22.81], [9.364, 8.044, 13.668], [9.275, 1.755, 21.69], [9.32, 8.065, 18.424], [10.494, 8.364, 15.226], [4.202, 10.213, 16.6], [4.035, 5.718, 20.49], [3.938, 6.382, 18.46], [2.274, 1.759, 21.672], [9.111, 7.351, 16.495], [2.263, 7.252, 20.293], [7.386, 0.258, 17.81], [3.929, 1.481, 19.781], [9.243, 1.98, 17.962], [4.2, 1.427, 15.416], [2.32, 2.849, 20.007], [5.785, 4.732, 20.987], [0.543, 3.78, 19.467], [0.514, 0.421, 21.517], [5.765, 7.251, 20.288], [4.024, 6.904, 22.231], [2.983, 3.94, 13.689], [0.52, 9.341, 22.819], [3.603, 6.224, 15.431], [0.414, 0.542, 17.66], [7.514, 9.344, 22.819], [0.285, 10.286, 15.391], [2.284, 4.729, 20.989], [0.525, 6.9, 22.237], [7.548, 3.726, 19.602], [7.54, 5.716, 20.49], [6.093, 6.553, 16.751], [8.433, 4.579, 16.156], [5.607, 4.576, 12.276], [5.774, 9.824, 20.958], [5.699, 2.54, 16.122], [0.737, 9.121, 18.445], [4.38, 5.239, 13.661], [9.142, 2.813, 16.131], [5.676, 2.789, 19.697], [2.271, 8.155, 22.099], [5.532, 1.27, 17.748], [6.087, 9.442, 16.839], [0.662, 1.23, 19.605], [9.277, 7.248, 20.292], [9.268, 9.818, 20.973], [2.137, 7.72, 18.256], [1.494, 7.83, 13.85], [0.401, 1.233, 14.756], [7.484, 1.653, 16.004], [2.188, 7.471, 12.409], [2.496, 2.086, 15.942], [7.824, 6.062, 16.795], [1.74, 7.681, 16.225], [7.446, 8.928, 18.844], [2.408, 0.67, 17.12]]}, "run_times": ["melt and quench of 2 cells with the learned potential PET-MAD, 64 runs (153 atoms): 2,022 to 5,559 s each on 4 vCPUs (AMD EPYC, Intel Xeon).", "r²SCAN relaxation, 128 runs (153 atoms): 87 to 717 s each on 16 vCPUs (AMD EPYC, Intel Xeon).", "HSE06 single point, 4 runs (153 atoms): 352 to 826 s each on 16 vCPUs (AMD EPYC, Intel Xeon)."]}